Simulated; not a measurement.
{"material": "amorphous Zn₆₈Sn₃₂ oxide", "family": "amorphous oxide semiconductors", "design": {"base": "Zn", "second": "Sn", "second_percent": 32, "third": null, "third_percent": 0, "fourth": null, "fourth_percent": 0}, "nominal_atomic_percent": {"O": 56.9, "Sn": 13.79, "Zn": 29.31}, "method": "One cell of this glass, which learned potentials quenched from the melt and DFT then relaxed. One cell's values scatter about the glass's. Springs kept the hot anions from pairing. So fast a quench leaves more disorder than a real glass has, and the composition may really crystallise or unmix. VASP then calculated the cells in r²SCAN+rVV10 at one k-point, without spin. A cell counts as relaxed if no force is over 0.15 eV/Å. A learned potential proposes how the ions follow a strain or a field, and directions in which it slides are pinned. That can leave one cell's modulus a fifth too high. The moduli are Voigt's averages, an upper bound. Neighbours are counted within 1.32 times the cation's usual distance to its three nearest anions, and their means are over the cations. The mean bond length averages each kind of bond's median. The formation energy is from the elements' crystals and molecules, whose runs had their own cutoff and k-meshes, with no correction. The electrons' responses are plain r²SCAN's. ε∞ is from our DFT code, by perturbation theory on a 3×3×3 mesh, with the cells as VASP had relaxed them. The ions' part of κ is VASP's, with Born charges from a finite field at one k-point. The spectrum is VASP's, of independent electrons on a 3×3×3 mesh, with the empty bands raised by HSE06's shift. Tauc's line is fitted where α is 30,000 to 200,000 per cm, and no gap is given where it ends well below the cells' lowest transitions. The index is at 633 nm, from our DFT code's ε∞, with that spectrum's dispersion.", "check_against_measurements": {"summary": "Against measurements on dense films and bulk glasses of oxides and oxynitrides, this method's mean error, and its root-mean-square error in a change, were: density 1% low and 5% (45 cases); Young's modulus 18% low and 21% (29 cases); index 1% high and 3% (34 cases); dielectric constant κ 3% low and 37% (76 cases); Tauc gap 13% low and 23% (31 cases, and 1 with no value). Over amorphous materials of all sorts, they were 1% high and 2% for 50 bond lengths, and 1% high and 13% for 53 coordination numbers. No formation energy or thermal conductivity was compared. Those cases had ε∞ from VASP's finite field at one k-point, so the index and κ with our DFT code's ε∞ haven't been compared with measurements.", "properties": {"density": {"bar": "met", "least_change_taken_as_resolved": "12%"}, "Young's modulus": {"bar": "missed, with an error in a change of 21% (23% among films), against a bar of 11% and 64% for predicting no change", "least_change_taken_as_resolved": "26%"}, "refractive index": {"bar": "missed, with an error in a change of 4.1% among films, against a bar of 3.5% and 19% for predicting no change", "least_change_taken_as_resolved": "7%"}, "dielectric constant κ": {"bar": "missed, with an error in a change of 37% (45% among films), against a bar of 15% and 90% for predicting no change", "least_change_taken_as_resolved": "57%"}, "mean bond length": {"bar": "missed, with an error in a change of 2.7% among films, against a bar of 2% and 22% for predicting no change", "least_change_taken_as_resolved": "4%"}, "mean coordination number": {"bar": "missed, with an error in a change of 13% (15% among films), against a bar of 10% and 69% for predicting no change", "least_change_taken_as_resolved": "17%"}}}, "atoms_in_the_cell": {"O": 58, "Sn": 14, "Zn": 30}, "density_g_per_cm3": 6.087, "youngs_modulus_gpa": 105.971, "mean_coordination": 4.795, "mean_bond_length_angstrom": 2.022, "formation_energy_ev_per_atom": -1.645, "static_dielectric_constant": 15.614, "refractive_index": 2.135, "bulk_modulus_gpa": 115.329, "shear_modulus_gpa": 39.34, "electronic_dielectric_constant": 4.301, "hse06_gap_between_levels_at_gamma_ev": 2.234, "failures": [], "structure_from_the_learned_potential": {"cubic_cell_side_angstrom": 10.801, "positions_angstrom": {"O": [[7.021, 7.734, 3.773], [10.462, 8.553, 3.523], [10.274, 2.69, 9.345], [6.025, 6.444, 8.812], [10.274, 5.748, 7.328], [1.388, 2.139, 7.469], [9.437, 7.021, 1.387], [8.439, 5.414, 9.603], [3.578, 0.43, 2.698], [8.57, 1.46, 1.78], [10.733, 3.389, 1.946], [0.956, 7.552, 8.554], [1.252, 1.283, 0.202], [1.398, 5.923, 2.746], [10.322, 8.81, 6.519], [4.192, 0.493, 0.107], [3.598, 9.119, 6.848], [5.807, 2.636, 1.1], [10.706, 3.556, 5.988], [7.069, 0.686, 6.932], [9.764, 5.855, 4.142], [7.906, 4.367, 1.97], [3.278, 6.243, 8.338], [10.01, 10.33, 0.588], [4.248, 5.83, 3.161], [6.335, 8.951, 7.285], [2.732, 4.442, 6.295], [4.7, 0.61, 8.378], [4.921, 6.952, 5.811], [5.401, 3.288, 3.644], [2.502, 2.893, 3.817], [9.809, 1.1, 5.692], [7.023, 0.382, 9.875], [1.773, 7.048, 5.937], [1.727, 10.288, 8.492], [8.567, 8.469, 9.169], [6.588, 6.419, 0.761], [2.5, 8.38, 3.647], [3.415, 6.202, 0.31], [5.22, 9.801, 4.77], [1.501, 10.259, 5.492], [3.683, 2.921, 9.274], [5.532, 4.13, 6.905], [4.166, 8.489, 9.528], [0.352, 0.366, 3.204], [6.503, 3.49, 9.528], [6.72, 9.866, 1.706], [7.685, 5.968, 6.434], [8.437, 3.492, 7.251], [1.685, 8.339, 0.82], [2.979, 3.514, 1.11], [4.576, 8.182, 1.735], [1.293, 4.672, 9.255], [6.79, 1.084, 3.909], [4.015, 1.421, 5.969], [7.976, 3.415, 4.594], [8.3, 9.698, 4.951], [9.63, 0.272, 8.34]], "Sn": [[1.545, 5.687, 7.493], [2.837, 7.153, 2.042], [10.556, 1.42, 1.601], [9.193, 4.779, 5.739], [10.091, 2.118, 7.437], [5.449, 1.819, 9.957], [10.266, 10.106, 4.878], [4.712, 7.529, 7.793], [7.039, 4.829, 8.113], [7.837, 10.173, 8.327], [5.24, 10.684, 6.607], [7.186, 2.652, 2.656], [6.875, 9.879, 3.645], [1.476, 8.818, 7.03]], "Zn": [[6.881, 7.585, 5.747], [6.219, 3.841, 5.256], [3.924, 3.153, 7.359], [8.856, 7.412, 3.254], [2.087, 10.28, 3.444], [9.725, 7.52, 7.944], [8.061, 10.751, 0.634], [8.214, 7.136, 10.638], [1.504, 2.6, 9.445], [10.105, 4.594, 9.297], [4.094, 1.78, 4.017], [7.105, 4.535, 0.256], [10.681, 8.594, 1.428], [4.455, 4.07, 2.151], [0.204, 10.711, 9.719], [9.715, 5.05, 2.219], [3.79, 5.485, 5.054], [2.331, 0.7, 6.778], [5.115, 7.209, 10.669], [5.874, 6.839, 2.511], [2.332, 7.511, 9.947], [1.661, 4.022, 2.496], [3.141, 4.579, 10.174], [4.736, 10.07, 1.511], [3.464, 10.285, 9.408], [2.966, 1.583, 1.202], [1.567, 3.084, 5.372], [7.962, 1.551, 5.432], [3.867, 8.371, 4.927], [0.737, 7.014, 4.253]]}}, "structure_relaxed_by_dft": {"cubic_cell_side_angstrom": 10.748, "positions_angstrom": {"O": [[7.017, 7.822, 3.832], [10.37, 8.6, 3.542], [10.117, 2.613, 9.662], [5.899, 6.218, 8.727], [10.115, 5.802, 7.277], [1.249, 2.147, 7.707], [9.394, 7.014, 1.402], [8.385, 5.39, 9.578], [3.662, 0.41, 2.748], [8.477, 1.438, 1.937], [10.67, 3.395, 1.972], [0.846, 7.587, 8.536], [1.284, 1.211, 0.312], [1.312, 5.937, 2.632], [10.196, 8.854, 6.456], [4.11, 0.533, 0.114], [3.546, 8.932, 6.79], [5.718, 2.667, 1.195], [0.382, 3.999, 5.883], [6.994, 0.575, 6.897], [9.678, 5.869, 4.117], [7.885, 4.411, 2.028], [3.122, 6.07, 8.194], [9.926, 10.305, 0.661], [4.183, 5.865, 2.987], [6.276, 8.779, 7.233], [2.93, 4.268, 6.103], [4.658, 0.526, 8.353], [4.871, 6.749, 5.732], [5.425, 3.627, 3.731], [2.707, 2.889, 3.449], [9.911, 1.248, 5.857], [6.912, 0.351, 9.873], [1.686, 6.968, 5.888], [1.707, 10.228, 8.447], [8.421, 8.376, 9.165], [6.526, 6.404, 0.774], [2.432, 8.338, 3.613], [3.308, 6.208, 0.237], [5.157, 9.644, 4.776], [1.537, 10.234, 5.505], [3.766, 2.931, 9.138], [5.778, 3.687, 6.927], [4.105, 8.364, 9.417], [0.424, 0.502, 3.249], [6.646, 3.345, 9.584], [6.682, 9.782, 1.681], [7.512, 5.676, 6.221], [8.664, 3.457, 7.299], [1.645, 8.395, 0.778], [2.96, 3.528, 0.857], [4.53, 8.181, 1.686], [1.22, 4.592, 9.104], [6.364, 1.194, 3.894], [3.899, 1.343, 5.931], [8.096, 3.279, 4.616], [8.319, 10.269, 4.67], [9.512, 0.134, 8.484]], "Sn": [[1.448, 5.384, 7.202], [2.782, 7.171, 1.973], [10.462, 1.444, 1.598], [9.283, 4.704, 5.705], [9.99, 1.953, 7.755], [5.38, 1.817, 9.917], [10.286, 10.21, 4.868], [4.602, 7.334, 7.717], [7.06, 4.663, 8.119], [7.685, 10.05, 8.34], [5.119, 10.542, 6.584], [7.133, 2.727, 2.738], [6.739, 9.943, 3.611], [1.425, 8.736, 6.99]], "Zn": [[6.78, 7.432, 5.745], [6.407, 4.192, 5.246], [4.013, 3.017, 7.214], [8.801, 7.431, 3.254], [2.151, 10.277, 3.484], [9.665, 7.535, 7.961], [8.004, 10.746, 0.656], [8.156, 7.109, 10.637], [1.521, 2.603, 9.629], [10.046, 4.542, 9.346], [4.338, 1.791, 4.021], [7.083, 4.524, 0.314], [10.623, 8.604, 1.495], [4.414, 4.049, 2.047], [0.287, 10.513, 9.788], [9.708, 5.094, 2.2], [3.934, 5.216, 4.79], [2.182, 0.815, 6.819], [5.06, 7.18, 10.617], [5.85, 6.914, 2.519], [2.195, 7.439, 9.855], [1.685, 4.106, 2.186], [3.191, 4.663, 9.853], [4.707, 10.052, 1.464], [3.42, 10.183, 9.405], [2.954, 1.614, 1.353], [1.67, 3.163, 4.911], [7.961, 1.46, 5.445], [3.795, 8.18, 4.888], [0.694, 7.002, 4.202]]}}, "run_times": ["r²SCAN response to a field in our DFT code, 4 runs (100 to 102 atoms): 26 to 31 s each on one H100."]}